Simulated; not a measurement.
{"formula": "Cs6Au2I3Cl", "space_group": "C2/m", "property": "relaxed structure and formation energy", "method": {"name": "r²SCAN+rVV10", "program": "our DFT code"}, "notes": ["A learned potential took the relaxation's first steps, and DFT finished it. No distortion of lower symmetry was looked for, except any that an order of spins or orbitals brings, so the crystal may be unstable against one.", "The values with spin–orbit coupling rest on a further run, with no atom moved. All the others leave it out. In our tests on six compounds, our DFT code and VASP differed by 0.01 eV per atom on average in the coupling's effect on the formation energy.", "The hull is built from a list of measured and predicted phases of these elements, in the same method. Most of those were relaxed by a learned potential and then loosely by DFT, which in a few left the potential's cell as it was.", "In our tests the cohesive energies of 22 transition metals missed by 0.4 eV per atom on average, and a compound carries its elements' errors in proportion.", "A label such as Cs1 counts that element's sites, in the structure's order.", "The formation energy is relative to bcc Cs, fcc Au, solid I₂ and Cl₂ molecules.", "Our list of phases has no other structure of this formula, so none was compared.", "In our tests on compounds of Rh, Ir, Pd, Pt or Au with oxygen or a halogen, the gap in r²SCAN+rVV10 was typically 30 to 50% narrower than HSE06's, which may itself be too wide.", "With spin–orbit coupling a gap in r²SCAN+rVV10 is usually too narrow, so it needn't be nearer the real one than the gap without."], "values": {"formation_energy_eV_per_atom": -1.328, "energy_above_hull_meV_per_atom": 71, "cohesive_energy_eV_per_atom": 2.82, "band_gap_eV": 3.63, "gap_is_direct": true, "least_direct_gap_eV": 3.63, "density_g_per_cm3": 4.46, "volume_Å3_per_atom": 49.9, "magnetic_order": "none", "formation_energy_with_spin_orbit_eV_per_atom": -1.3, "band_gap_with_spin_orbit_eV": 3.5, "least_direct_gap_with_spin_orbit_eV": 3.5, "dimensions_of_bonding": 3, "is_polar": false, "nearest_neighbours_Å": {"Cs–Cl": 3.51, "Cs–Au": 3.6, "Cs–I": 3.78}, "neighbours": {"Cs1": "1 Cl at 3.52 Å, 2 Au at 3.60 Å and 3 I (2 at 3.80 and 1 at 3.85 Å) [CsClI₃, with angles of 87, 89, 91 and 177°]", "Cs2": "1 Cl at 3.51 Å, 2 Au at 3.60 and 3.61 Å and 3 I (2 at 3.78 and 1 at 3.82 Å) [CsClI₃, with angles of 85 to 175°]", "Au": "6 Cs (4 at 3.60 and 2 at 3.61 Å) [octahedron, angles 84 to 94°]", "I1": "6 Cs (4 at 3.78 and 2 at 3.85 Å) [ICs₆ octahedron, angles 85 to 95°]", "I2": "6 Cs (2 at 3.78, 2 at 3.80 and 2 at 3.82 Å) [ICs₆ octahedron, angles 84 to 95°]", "Cl": "6 Cs (4 at 3.51 and 2 at 3.52 Å) [ClCs₆ octahedron, angles 87 to 93°]"}, "lowest_mixture_of_other_formulas": [{"formula": "CsI", "space_group": "Pm-3m", "share_of_atoms": 0.5, "formation_energy_eV_per_atom": -1.802, "structure_is_from": "the Materials Project"}, {"formula": "CsAu", "space_group": "Cmcm", "share_of_atoms": 0.333, "formation_energy_eV_per_atom": -0.321, "structure_is_from": "Alexandria"}, {"formula": "CsCl", "space_group": "Pm-3m", "share_of_atoms": 0.167, "formation_energy_eV_per_atom": -2.341, "structure_is_from": "the Materials Project"}], "energy_above_that_mixture_meV_per_atom": 71}, "structure": {"cell": {"a": 9.026, "b": 15.628, "c": 9.007, "beta": 109.5}, "sites": [["Cs", "4i", 0.2509, 0, 0.2289], ["Cs", "8j", 0.2379, 0.3371, 0.2256], ["Au", "4g", 0, 0.1658, 0], ["I", "2c", 0, 0, 0.5], ["I", "4h", 0, 0.3297, 0.5], ["Cl", "2b", 0, 0.5, 0]], "relaxed_in": "r²SCAN+rVV10", "before_relaxation": {"source": "a calculated one from the Alexandria database", "space_group": "C2/m", "cell": {"a": 9.274, "b": 16.055, "c": 9.307, "beta": 109.39}, "sites": [["Cs", "4i", 0.254, 0, 0.2333], ["Cs", "8j", 0.2393, 0.338, 0.2316], ["Au", "4g", 0, 0.166, 0], ["I", "2c", 0, 0, 0.5], ["I", "4h", 0, 0.3305, 0.5], ["Cl", "2b", 0, 0.5, 0]]}}, "notes_on_the_results": {"notes": ["The CsAu in the mixture lies 4 meV per atom below a measured form, which is in space group Pm-3m (COD 1517937).", "No moments survive from a start with parallel spins.", "The band gap is direct, at the zone-boundary point k = (0, 0, 0.5). The valence bands are as high at a point near k = (0.16, 0, −0.27), to within 0.01 eV. Here k is in the reciprocal axes of the conventional cell."], "on_the_method": {"known_error": "On compounds with a large volume per atom in our tests, it missed measured formation enthalpies by 0.06 eV per atom and volumes by 1.7% on average. Its competing phases and elements may have used any of our builds. Put on one zero, their energies agreed within 0.13 meV per atom in nine of ten, but about one magnetic run in fifty ended in another state."}}, "run_times": {"relaxation_and_ground_state": ["The learned potential PET-MAD, first guess at the structure, which DFT may not use (12 atoms): 9 s on 4 vCPUs (AMD EPYC).", "Our DFT code, r²SCAN+rVV10 single point (12 atoms, 3×3×3 k-mesh, spin-polarised): 8 s on 16 vCPUs (Intel Xeon).", "Our DFT code, r²SCAN+rVV10 single point (12 atoms, 18 k-points): 16 s on 4 vCPUs (Intel Xeon).", "Our DFT code, r²SCAN+rVV10 relaxation, 2 runs (12 atoms): 12 s (3×3×3 k-mesh, 7 steps) and 34 s (4×4×4 k-mesh, 2 steps) on 16 vCPUs.", "Our DFT code, r²SCAN+rVV10 single point with band energies, 3 runs (12 atoms, 3×3×3 k-mesh): from 11 s (bands at 10 k-points) to 23 s (bands at 52 k-points) on 16 vCPUs (Intel Xeon), summing to 53 s.", "Our DFT code, r²SCAN+rVV10+SOC single point with band energies, 2 runs (12 atoms, 18 k-points): 23 s (with a search for the band edges over many further k-points) and 30 s (bands at 11 k-points) on 16 vCPUs (Intel Xeon).", "Together these used 44 vCPU-minutes."]}}